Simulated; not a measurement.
{"formula": "NH4YbP2O7", "space_group": "P2_1/c", "property": "orbital make-up of the electronic states", "method": {"name": "r²SCAN, with Löwdin's projections of the states", "program": "our DFT code", "known_error": "In our tests on 61 crystals, our DFT code and VASP agreed within 0.05 eV on a centre and 1 point on a share nine times in ten, but another choice of orbitals often changes a share by 10 to 60% of itself, and typically moves a centre by 0.1 eV, or by 0.3 for an early metal's d and 0.7 for a metal's p."}, "notes": ["Our DFT code projects the states on free atoms' orbitals, made orthogonal by Löwdin's method, and our own script averages over energy, so counts and shares are approximate.", "A shell's centre is the mean energy of the middle 80% of its filled states, over all its element's atoms, and its marks are the means around their 10% and 90% points. Its count includes its share of the bonds, so a formally empty shell has one too.", "What a shell has below the lowest energy that is counted, as in the 2s bands of N, O and F, is left out, so its count can be short.", "Energies are from the valence-band top, and states are counted down to −12 eV. A shell may have gaps between its marks, so its centre is a mean and needn't be a level. Weight in a distant band can pull a mark far out, and the centre too.", "The shares of the highest filled and the lowest empty state are means over any states that are degenerate with them. Those within 0.3 eV can differ, since a flatter band nearby can outweigh that state.", "The rest of the states lies in shells that aren't named, such as most elements' outer s, or in no orbital, as between the atoms. Most metals' empty p shells aren't projected on, so their neighbours' counts and shares take in part of that weight.", "The d shell of Yb is wide enough to take in part of the neighbours' states, so its weight in the filled states can be too high.", "These states are calculated without spin–orbit coupling, which would split Yb 4f.", "The remaining notes are on the crystal's structure and ground state.", "r²SCAN binds trivalent Yb too weakly, by about 0.6 eV for each Yb atom beyond its usual error, and divalent YbCl₂ by 0.4, in our tests against measurement. It also puts Yb's filled 4f levels too high, which narrows the gap of a compound of divalent Yb or closes it.", "Beside the open 4f shell of trivalent Ce, Eu or Yb, the gap in r²SCAN usually opens at the 4f levels, and was 4 to 8 times too narrow in our tests on five oxides.", "With spin–orbit coupling a gap in r²SCAN is usually too narrow, so it needn't be nearer the real one than the gap without.", "r²SCAN can choose the wrong magnetic order, or give one to a crystal that really has none."], "caution": "The crystal's structure or ground state is in some doubt; see the notes after the results.", "structure": {"cell": {"a": 7.525, "b": 10.941, "c": 8.616, "beta": 104.39}, "sites": [["N", "4e", 0.1988, 0.1679, 0.0553], ["H", "4e", 0.108, 0.2371, 1.016], ["H", "4e", 0.1342, 0.102, 0.1079], ["H", "4e", 0.2359, 0.1315, 0.9583], ["H", "4e", 0.3153, 0.1985, 0.1378], ["Yb", "4e", 0.2329, 0.6022, 0.2513], ["P", "4e", 0.1346, 0.9014, 0.3162], ["P", "4e", 0.4448, 0.6387, 0.6819], ["O", "4e", 0.0154, 0.0026, 0.2211], ["O", "4e", 0.0799, 0.724, 0.7441], ["O", "4e", 0.1439, 0.5931, 0.9924], ["O", "4e", 0.3323, 0.6182, 0.5127], ["O", "4e", 0.3396, 0.5696, 0.7989], ["O", "4e", 0.3671, 0.0793, 0.7826], ["O", "4e", 0.4613, 0.727, 0.2314]], "relaxed_in": "r²SCAN", "starting_structure": "a measured one from the Crystallography Open Database"}, "values": {"filled_shells": {"N 2p": {"electrons_per_atom": 4.2, "centre_eV": -7.47, "lower_mark_eV": -7.8, "upper_mark_eV": -5.6}, "H 1s": {"electrons_per_atom": 0.4, "centre_eV": -7.54, "lower_mark_eV": -7.8, "upper_mark_eV": -7.0}, "Yb 5d": {"electrons_per_atom": 1.1, "centre_eV": -3.73, "lower_mark_eV": -6.8, "upper_mark_eV": -1.3}, "Yb 4f": {"electrons_per_atom": 13.0, "centre_eV": -1.25, "lower_mark_eV": -2.4, "upper_mark_eV": -0.2}, "P 3p": {"electrons_per_atom": 1.1, "centre_eV": -5.36, "lower_mark_eV": -8.6, "upper_mark_eV": -2.7}, "O 2p": {"electrons_per_atom": 5.0, "centre_eV": -2.97, "lower_mark_eV": -6.5, "upper_mark_eV": -0.8}}, "shares_within_0.3_eV_of_the_valence_band_top_percent": {"Yb 4f": 82, "O 2p": 17, "the rest": 1}, "shares_within_0.3_eV_of_the_conduction_band_bottom_percent": {"Yb 4f": 93, "O 2p": 5, "the rest": 1}, "shares_of_the_highest_filled_state_percent": {"Yb 4f": 69, "O 2p": 29, "the rest": 1}, "shares_of_the_lowest_empty_state_percent": {"Yb 4f": 96, "O 2p": 3, "the rest": 1}, "other_spins_edge_below_the_valence_band_top_eV": 0.36, "other_spins_edge_above_the_conduction_band_bottom_eV": 4.45, "top_and_bottom_have_opposite_spins": false}, "ground_state": {"method": "r²SCAN", "program": "our DFT code", "energy_above_hull_meV_per_atom": 0, "magnetic_order": "ferromagnetic", "kind_of_order_is_decided_in_this_method": false}, "notes_on_the_results": {"notes": ["The remaining notes are on the crystal's structure and ground state.", "The magnetic order is undecided, since the lowest states are too close to rank with confidence.", "The gap depends on the order: in r²SCAN and on the same k-points, another state, with opposed spins and no net moment, has a gap that is 0.08 eV wider.", "The ground state's band edges weren't searched for again with spin–orbit coupling, so its gap with that may be too wide."]}, "run_times": {"this_property": ["Our DFT code, r²SCAN single point with density of states (60 atoms, 48 k-points, 280-point k-mesh for the density of states, spin-polarised): 8.5 min on 32 vCPUs (AMD EPYC)."]}}